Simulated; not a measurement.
{"formula": "CrTa3Se6", "space_group": "P6_322", "property": "magnetic ground state among collinear orders", "method": {"name": "r²SCAN", "program": "dft", "known_error": "On metals of V to Ni other than oxides and halides in our tests, it told rightly whether a magnet has a net moment or is an antiferromagnet in 82 of 96, made strong magnets' net moments 14% too large on average, and gave moments to 13 of 22 that have no magnetic order. Its competing phases and elements may have used any of our builds. Put on one zero, their energies agreed within 0.13 meV per atom in nine of ten, but about one magnetic run in fifty ended in another state."}, "notes": ["The moments are spins alone, and a site's is that within a sphere whose radius is about 0.4 of its atom's shortest bond.", "A label such as Ta2 counts that element's sites, in the structure's order.", "The values with spin–orbit coupling rest on a further run, with no atom moved and the spins started along c. All the others leave it out.", "The polarisation is averaged over about 0.1 eV.", "Moments that are too large can reverse the polarisation's sign, as they do in iron.", "In our tests r²SCAN made most magnetic metals' net moments too large, a few by over half. A weak moment can be several times too large, and even a large one may not be real.", "Without a U, r²SCAN can turn an insulating sulfide or selenide with moments into a metal, as r²SCAN did GaV₄S₈ in our tests, though most such metals had no gap in HSE06 either."], "caution": "Some of these results are doubtful; see the notes after them.", "structure": {"cell": {"a": 6.006, "c": 12.948}, "sites": [["Cr", "2c", "1/3", "2/3", 0.25], ["Ta", "2a", 0, 0, 0], ["Ta", "4f", "1/3", "2/3", 0.5007], ["Se", "12i", 0.0037, 0.3331, 0.8713]], "relaxed_in": "r²SCAN", "starting_structure": "a calculated one from the Materials Project"}, "values": {"magnetic_order": "ferromagnetic", "kind_of_order_is_decided_in_this_method": true, "net_moment_μB_per_formula_unit": 3.08, "magnetisation_T": 0.18, "site_moments_μB": {"Cr": 3.19, "Ta2": -0.09}, "spin_polarisation_at_fermi_level_percent": 82, "with_spin_orbit": {"sizes_of_spin_moments_μB": {"Cr": 3.19}, "net_spin_moment_μB_per_formula_unit": 3.09}, "without_it_on_the_same_k_points": {"sizes_of_spin_moments_μB": {"Cr": 3.18}, "net_spin_moment_μB_per_formula_unit": 3.07}, "list_of_orders": [{"order": "parallel spins", "energy_meV_per_magnetic_atom": 0}, {"order": "spins opposed in none of the Cr–Cr pairs at 6.01 Å and half at 7.34 Å", "energy_meV_per_magnetic_atom": 27}, {"order": "spins opposed in 2/3 of the Cr–Cr pairs at 6.01 Å and 1/3 at 7.34 Å", "energy_meV_per_magnetic_atom": 38}, {"order": "spins opposed in 2/3 of the Cr–Cr pairs at 6.01 Å and half at 7.34 Å", "energy_meV_per_magnetic_atom": 40}]}, "ground_state": {"method": "r²SCAN", "program": "dft", "energy_above_hull_meV_per_atom": 0}, "notes_on_the_results": {"notes": ["By their coarse meshes of k-points, the list's energies can be several meV off.", "This is the lowest state found from eight collinear starts. The list's distances and energies, per Cr, are from rougher runs with fewer k-points, on the structure relaxed from parallel spins. With the full k-points, and relaxed only where that promised a gain, the best other state lies 28 meV per Cr higher. The list leaves out further states, from +41 up."]}}